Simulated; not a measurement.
{"material": "amorphous SiO₂/largely crystalline HfO₂ with an oxide layer of 75% Be and 25% Ce", "family": "dipole layers between amorphous silica and largely crystalline hafnia", "design": {"dopant": "Be", "codopant": "Ce", "share": 25}, "added_cations_1e14_per_cm2": {"Be": 5.44, "Ce": 1.81}, "method": "Learned potentials made this structure. NEP89 quenched the two films, and PET-MAD relaxed them, and then, with every mass set to 25 u, melted the middle of the stack at 5000 K, held it at 3200 K for 4.5 ps, cooled it to 1400 K in 9 ps and then to 100 K, and relaxed it. r²SCAN at 500 eV (PAW, Γ point, dipole correction) then relaxed it for up to 12 steps, towards 0.12 eV/Å. Atoms tagged 0 stayed where the potentials put them, and those tagged 2 moved as one body. The undoped stacks' and crystalline oxides' values were calculated beforehand in the DFT code, with the same PAW files. A threshold shift is the vacuum step of a blank, which is the same stack with a layer of HfO₂, less this stack's.", "check_against_measurements": "This method missed its check: for six elements, differences between mean shifts were 0.32 V off, where 0.25 was allowed and predicting no change gives 0.44. That supports a large change's direction, and not its size. The other quantities are unchecked. No measured shift was compared for Be. No measured shift was compared for Ce.", "limits": "There is no silicon channel, gate metal or fixed charge, and the layer was put at the interface by hand. The potentials have no explicit long-range electrostatics. PET-MAD's energies favour large dipoles more than r²SCAN's do, so it probably exaggerates differences between layers. The slab's free faces can set its gap. The melt's height is fixed by an assumed volume for each oxide, which the added thickness mostly repeats.", "note": "This is one small glass. Its step scatters from glass to glass by 0.6 to 1.2 V, depending on the layer, so only the mean of many is a prediction. A state's shares are as the DFT code divides it among the atoms, and another division would give other shares.", "zero_of_the_shifts": "The blank only adds HfO₂ to HfO₂, which should shift nothing, yet its vacuum step lies 0.26 ± 0.05 V from that of the stack with no layer, for an unknown cause. So the zero of these shifts is unsure by about that much, and those from the blank were mostly more negative than the measured ones. This layer's mean shift is negative from the blank and positive from the stack with no layer, so the calculation doesn't show which way it moves a threshold.", "threshold_shift_of_all_cells_V": {"mean": -0.1, "standard_error": 0.067, "cells": 124, "mean_from_the_stack_with_no_layer": 0.153}, "r2SCAN": {"vacuum_step_hafnia_less_silica_eV": -1.719, "slab_gap_eV": 1.075, "highest_filled_state_shares": {"Si": 0.0, "O": 0.94, "Hf": 0.04, "Ce": 0.01, "Be": 0.0}, "lowest_empty_state_shares": {"Si": 0.0, "O": 0.03, "Hf": 0.0, "Ce": 0.96, "Be": 0.0}, "threshold_shift_V": -0.122, "largest_force_left_eV_per_angstrom": 0.114, "dopants": {"Be": {"effective_coordination_number": 2.82, "oxygen_bond_angstrom": 1.548, "share_of_its_oxygens_on_Si": 0.76, "share_of_its_oxygens_on_Hf": 0.24}, "Ce": {"effective_coordination_number": 5.2, "oxygen_bond_angstrom": 2.236, "share_of_its_oxygens_on_Si": 0.38, "share_of_its_oxygens_on_Hf": 0.77}}, "Si_O_Si_bridges": 36, "oxygens_on_one_Si": 24, "O_O_bonds": 0}, "structure_from_the_learned_potentials": {"cell_angstrom": [10.5, 10.5, 28.0], "elements": "Si O O O O Si Si O O O Si O Si O O Si Si O Si Si O O O O O O O Si O O Si O O O O O O O Si O Si Si O O Si O Si O O O O Si O O O O Si O O O Si O O Si O O Si O O Si Si Si O O O O Hf O O Hf Hf O O O O O Hf O O O O O Hf O O O Hf O O O O O O Hf O O Hf Hf Hf O O O O O Hf O O Hf Hf Hf O O Hf O O Hf O O O O Hf Hf O O Hf O Hf O Hf Hf O Hf Hf O Ce O Be O O O Be O Be O O O O Be Ce Be Be O", "tags": "111110100100100011010101010011010011110010011010100100100001111001011011112111211211121112121122212211112122121221111112222221212122112222122222111111111111111111", "positions_angstrom": [[8.614, 1.412, 15.731], [6.222, 6.13, 10.858], [2.039, 9.464, 12.115], [5.593, 10.402, 18.0], [7.978, 5.115, 12.697], [1.683, 9.349, 5.885], [9.066, 7.093, 9.482], [3.358, 4.165, 8.481], [4.925, 0.256, 5.643], [8.445, 8.56, 9.883], [9.61, 0.079, 6.07], [5.833, 0.377, 8.11], [4.55, 1.619, 10.916], [0.012, 7.313, 8.762], [5.95, 8.423, 5.314], [5.747, 9.278, 8.38], [7.569, 2.185, 9.913], [3.454, 1.76, 9.742], [7.364, 8.308, 6.158], [4.039, 3.812, 13.176], [2.105, 6.207, 7.729], [1.843, 5.782, 17.513], [8.967, 1.576, 5.892], [7.564, 9.396, 12.354], [4.511, 8.769, 7.434], [5.555, 8.609, 9.812], [7.072, 8.589, 7.741], [4.584, 9.181, 5.84], [8.249, 0.76, 10.494], [0.64, 1.273, 12.187], [1.116, 0.447, 8.19], [4.086, 2.748, 11.982], [8.209, 4.13, 6.582], [3.106, 8.949, 5.162], [9.325, 7.249, 13.376], [4.275, 1.031, 16.241], [5.988, 1.913, 10.24], [4.452, 7.998, 11.903], [8.014, 2.541, 6.814], [8.266, 6.064, 8.482], [9.433, 5.945, 12.434], [0.682, 6.831, 7.357], [0.907, 7.991, 6.279], [9.943, 9.595, 11.687], [5.053, 7.184, 10.547], [1.533, 2.036, 8.176], [8.414, 9.738, 10.99], [8.243, 2.182, 8.386], [1.715, 5.18, 10.288], [2.145, 10.183, 7.197], [6.48, 2.259, 6.406], [0.849, 10.438, 11.37], [10.131, 0.107, 7.627], [10.202, 5.732, 6.701], [3.724, 3.013, 14.568], [7.892, 6.78, 5.988], [8.597, 5.654, 6.932], [3.987, 2.076, 7.216], [8.492, 9.428, 5.75], [9.155, 6.28, 10.864], [2.1, 7.304, 18.046], [3.867, 6.514, 9.652], [7.802, 3.632, 10.546], [5.31, 1.259, 6.847], [0.48, 10.253, 5.191], [4.426, 0.161, 11.582], [3.064, 2.584, 8.414], [1.139, 10.451, 9.776], [2.569, 7.602, 13.915], [2.675, 5.5, 9.048], [1.975, 9.065, 13.834], [6.814, 5.149, 13.894], [0.487, 9.337, 14.423], [7.352, 4.433, 15.202], [2.032, 9.274, 21.024], [0.805, 2.269, 14.588], [0.333, 9.452, 17.484], [9.195, 0.316, 16.877], [9.03, 9.274, 21.022], [9.077, 9.132, 13.772], [9.003, 6.763, 18.713], [3.782, 8.947, 22.837], [7.043, 7.909, 18.496], [3.659, 7.749, 18.434], [0.714, 7.842, 18.768], [2.027, 1.301, 20.822], [7.337, 4.3, 17.219], [10.472, 5.314, 19.238], [4.07, 5.225, 19.134], [5.531, 4.022, 21.022], [3.819, 2.612, 18.841], [9.032, 4.026, 21.026], [3.776, 9.77, 17.178], [1.822, 0.463, 16.992], [3.781, 1.255, 22.777], [0.28, 6.507, 22.787], [3.783, 10.386, 21.306], [7.355, 5.448, 19.122], [7.281, 6.506, 22.782], [2.032, 4.025, 21.021], [9.163, 8.349, 17.374], [7.677, 0.087, 19.085], [3.369, 0.022, 19.07], [5.594, 1.734, 18.782], [0.284, 3.696, 22.836], [3.541, 5.619, 15.341], [5.531, 7.801, 22.412], [0.28, 10.388, 21.307], [5.422, 6.666, 18.766], [7.28, 3.696, 22.838], [0.238, 0.129, 19.115], [0.28, 8.949, 22.836], [9.029, 1.302, 20.826], [1.973, 3.069, 16.964], [0.334, 4.329, 17.592], [9.139, 5.415, 17.142], [0.246, 2.718, 18.826], [9.022, 1.542, 18.73], [7.25, 9.423, 17.207], [9.03, 7.802, 22.413], [9.032, 6.553, 20.828], [3.782, 6.505, 22.784], [5.53, 2.55, 22.412], [5.529, 1.301, 20.826], [0.281, 1.255, 22.779], [2.077, 1.642, 18.72], [7.279, 8.947, 22.837], [2.924, 5.0, 12.865], [5.529, 6.549, 20.829], [0.299, 5.176, 12.602], [9.031, 2.55, 22.412], [2.03, 7.803, 22.416], [7.396, 2.766, 18.806], [2.03, 8.445, 16.814], [0.281, 5.14, 21.313], [5.532, 9.272, 21.02], [3.782, 5.139, 21.311], [7.282, 1.254, 22.783], [2.442, 1.618, 15.286], [7.282, 5.137, 21.311], [2.03, 6.553, 20.832], [2.031, 2.55, 22.408], [7.282, 10.388, 21.309], [3.781, 3.696, 22.836], [5.653, 8.578, 14.017], [8.974, 2.75, 16.664], [5.629, 1.723, 16.035], [2.949, 10.187, 14.503], [6.358, 6.706, 14.085], [5.713, 2.958, 16.979], [7.269, 4.979, 11.07], [5.544, 4.393, 13.26], [10.481, 1.607, 13.541], [9.136, 1.002, 14.241], [5.786, 5.632, 17.092], [7.015, 1.082, 15.813], [5.303, 8.776, 16.156], [3.699, 9.366, 11.664], [3.822, 4.446, 16.934], [2.901, 6.122, 14.049], [1.608, 5.068, 11.802], [7.682, 9.037, 15.155]]}, "structure_after_r2SCAN": {"cell_angstrom": [10.5, 10.5, 28.0], "elements": "Si O O O O Si Si O O O Si O Si O O Si Si O Si Si O O O O O O O Si O O Si O O O O O O O Si O Si Si O O Si O Si O O O O Si O O O O Si O O O Si O O Si O O Si O O Si Si Si O O O O Hf O O Hf Hf O O O O O Hf O O O O O Hf O O O Hf O O O O O O Hf O O Hf Hf Hf O O O O O Hf O O Hf Hf Hf O O Hf O O Hf O O O O Hf Hf O O Hf O Hf O Hf Hf O Hf Hf O Ce O Be O O O Be O Be O O O O Be Ce Be Be O", "tags": "111110100100100011010101010011010011110010011010100100100001111001011011112111211211121112121122212211112122121221111112222221212122112222122222111111111111111111", "positions_angstrom": [[8.9, 1.429, 15.457], [6.3, 6.153, 10.779], [2.11, 9.45, 12.086], [5.924, 10.385, 17.709], [8.106, 5.155, 12.565], [1.683, 9.349, 5.885], [9.078, 7.099, 9.461], [3.358, 4.165, 8.481], [4.925, 0.256, 5.643], [8.468, 8.57, 9.864], [9.61, 0.079, 6.07], [5.833, 0.377, 8.11], [4.601, 1.578, 10.875], [0.012, 7.313, 8.762], [5.95, 8.423, 5.314], [5.747, 9.278, 8.38], [7.61, 2.185, 9.906], [3.483, 1.749, 9.731], [7.364, 8.308, 6.158], [4.206, 3.845, 13.064], [2.105, 6.207, 7.729], [2.163, 5.735, 17.182], [8.967, 1.576, 5.892], [7.686, 9.384, 12.326], [4.511, 8.769, 7.434], [5.552, 8.608, 9.812], [7.072, 8.589, 7.741], [4.584, 9.181, 5.84], [8.318, 0.776, 10.492], [0.791, 1.326, 11.922], [1.116, 0.447, 8.19], [4.171, 2.681, 11.976], [8.209, 4.13, 6.582], [3.106, 8.949, 5.162], [9.554, 7.246, 13.307], [4.636, 0.953, 15.885], [6.038, 1.885, 10.226], [4.515, 7.957, 11.914], [8.014, 2.541, 6.814], [8.266, 6.064, 8.482], [9.584, 5.925, 12.368], [0.682, 6.831, 7.357], [0.907, 7.991, 6.279], [10.046, 9.606, 11.631], [5.088, 7.165, 10.519], [1.533, 2.036, 8.176], [8.498, 9.754, 10.952], [8.243, 2.182, 8.386], [1.722, 5.173, 10.279], [2.145, 10.183, 7.197], [6.48, 2.259, 6.406], [0.968, 10.411, 11.274], [10.131, 0.107, 7.627], [10.202, 5.732, 6.701], [4.007, 3.102, 14.504], [7.892, 6.78, 5.988], [8.597, 5.654, 6.932], [3.987, 2.076, 7.216], [8.492, 9.428, 5.75], [9.31, 6.313, 10.826], [2.413, 7.251, 17.739], [3.884, 6.498, 9.659], [7.83, 3.634, 10.523], [5.31, 1.259, 6.847], [0.48, 10.253, 5.191], [4.497, 0.12, 11.542], [3.064, 2.584, 8.414], [1.239, 10.327, 9.7], [2.388, 7.442, 13.739], [2.675, 5.5, 9.048], [2.104, 8.979, 13.792], [6.956, 5.168, 13.746], [0.685, 9.38, 14.515], [7.537, 4.365, 14.976], [2.39, 9.21, 20.71], [1.16, 2.228, 14.295], [0.642, 9.402, 17.09], [9.474, 0.303, 16.579], [9.388, 9.21, 20.708], [9.323, 9.128, 13.674], [9.362, 6.721, 18.405], [4.14, 8.884, 22.522], [7.403, 7.857, 18.282], [3.961, 7.699, 18.16], [1.006, 7.786, 18.416], [2.386, 1.237, 20.508], [7.653, 4.258, 16.991], [10.822, 5.253, 18.916], [4.417, 5.194, 18.835], [5.889, 3.958, 20.708], [4.11, 2.587, 18.551], [9.39, 3.962, 20.711], [4.085, 9.735, 16.9], [2.173, 0.428, 16.717], [4.139, 1.191, 22.462], [0.638, 6.443, 22.473], [4.141, 10.323, 20.992], [7.71, 5.39, 18.831], [7.639, 6.442, 22.468], [2.39, 3.962, 20.706], [9.472, 8.308, 17.058], [8.04, 0.005, 18.802], [3.734, 0.003, 18.777], [5.873, 1.708, 18.492], [0.642, 3.632, 22.521], [3.923, 5.731, 15.074], [5.889, 7.737, 22.098], [0.638, 10.325, 20.992], [5.744, 6.66, 18.473], [7.638, 3.632, 22.523], [0.575, 0.066, 18.771], [0.638, 8.885, 22.521], [9.387, 1.238, 20.511], [2.29, 3.02, 16.677], [0.638, 4.277, 17.271], [9.456, 5.386, 16.836], [0.562, 2.675, 18.535], [9.369, 1.49, 18.442], [7.58, 9.38, 17.028], [9.388, 7.738, 22.099], [9.39, 6.489, 20.514], [4.14, 6.442, 22.47], [5.888, 2.486, 22.098], [5.887, 1.237, 20.512], [0.639, 1.192, 22.464], [2.383, 1.607, 18.441], [7.637, 8.883, 22.522], [3.037, 4.962, 12.749], [5.887, 6.485, 20.514], [0.374, 5.043, 12.584], [9.389, 2.486, 22.097], [2.388, 7.739, 22.102], [7.719, 2.687, 18.519], [2.372, 8.397, 16.517], [0.639, 5.077, 20.999], [5.89, 9.208, 20.706], [4.14, 5.075, 20.997], [7.64, 1.19, 22.469], [2.754, 1.597, 15.075], [7.64, 5.074, 20.996], [2.388, 6.489, 20.517], [2.389, 2.486, 22.094], [7.64, 10.324, 20.995], [4.139, 3.632, 22.522], [5.895, 8.636, 13.861], [9.315, 2.75, 16.377], [5.94, 1.744, 15.743], [3.247, 9.99, 14.362], [6.562, 6.733, 13.956], [5.995, 2.941, 16.734], [7.319, 4.984, 11.014], [5.701, 4.451, 13.029], [10.722, 1.669, 13.29], [9.428, 1.014, 13.976], [6.116, 5.612, 16.832], [7.313, 1.136, 15.494], [5.582, 8.651, 15.969], [3.757, 9.334, 11.655], [4.148, 4.451, 16.654], [3.065, 6.113, 13.884], [1.68, 5.008, 11.78], [7.884, 9.053, 14.97]]}, "run_times": ["melt and quench of 2 cells with the learned potential PET-MAD, 64 runs (162 atoms): 1,854 to 4,591 s each on 4 vCPUs (AMD EPYC, Intel Xeon).", "r²SCAN relaxation, 128 runs (162 atoms): 320 to 6,192 s each on 16 vCPUs (AMD EPYC, Intel Xeon).", "HSE06 single point, 4 runs (162 atoms): 455 to 1,738 s each on 16 vCPUs (AMD EPYC, Intel Xeon)."]}